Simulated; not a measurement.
{"formula": "Au8Zn2Sb", "space_group": "C2/m", "property": "electric field gradients and quadrupole couplings", "method": {"name": "r²SCAN", "program": "dft", "known_error": "These runs use's own PAW data, which differ from the ground state's."}, "notes": ["The gradients are for atoms at rest. Vzz is the tensor's principal value of largest size. A coupling is the size of eQVzz/h, for the isotope's tabulated quadrupole moment Q (Stone, IAEA, INDC(NDS)-0833, 2021). A site's number counts its element's sites in the structure's order.", "Spin–orbit coupling is left out, which can move the gradients at and beside Au and Sb. In our tests it moved some heavy elements' by next to nothing, and Bi's in Bi₂Se₃ by over half."], "caution": "Some of these results are doubtful; see the notes after them.", "values": {"sites": {"Au1": {"Vzz_1e21_V_per_m2": 8.05, "asymmetry": 0.46, "Vzz_axis": "at 46° to its shortest bond (to Zn)", "isotope": "197Au", "quadrupole_coupling_size_MHz": 106, "highest_NQR_line_MHz": 55.1}, "Au2": {"Vzz_1e21_V_per_m2": -2.14, "asymmetry": 0.03, "Vzz_axis": "at 56° to its shortest bond (to Zn)", "isotope": "197Au", "quadrupole_coupling_size_MHz": 28.3, "highest_NQR_line_MHz": 14.2}, "Au3": {"Vzz_1e21_V_per_m2": 17.3, "asymmetry": 0.57, "Vzz_axis": "at 51° to its shortest bond (to Zn)", "isotope": "197Au", "quadrupole_coupling_size_MHz": 229, "highest_NQR_line_MHz": 121}, "Au4": {"Vzz_1e21_V_per_m2": -3.41, "asymmetry": 0.13, "Vzz_axis": "towards a neighbouring Au", "isotope": "197Au", "quadrupole_coupling_size_MHz": 45.1, "highest_NQR_line_MHz": 22.6}, "Zn": {"Vzz_1e21_V_per_m2": -2.32, "asymmetry": 0.93, "isotope": "67Zn", "quadrupole_coupling_size_MHz": 6.84, "highest_NQR_line_MHz": 1.83}, "Sb": {"Vzz_1e21_V_per_m2": 5.77, "asymmetry": 0.44, "isotope": "121Sb", "quadrupole_coupling_size_MHz": 75.7, "highest_NQR_line_MHz": 21.9}}}, "structure": {"cell": {"a": 15.858, "b": 3.885, "c": 6.624, "beta": 105.1}, "sites": [["Au", "4i", 0.098, 0, 0.4557], ["Au", "4i", 0.1767, 0, 0.9368], ["Au", "4i", 0.3258, 0, 0.7448], ["Au", "4i", 0.4557, 0, 0.2798], ["Zn", "4i", 0.2921, 0, 0.3316], ["Sb", "2a", 0, 0, 0]], "relaxed_in": "r²SCAN", "starting_structure": "a calculated one from the Alexandria database"}, "ground_state": {"method": "r²SCAN", "program": "dft", "energy_above_hull_meV_per_atom": 53, "magnetic_order": "none"}, "notes_on_the_results": {"notes": ["At Au2, a coarser mesh of k-points changes the gradient by 10%.", "At Au4, a coarser mesh of k-points changes the gradient by 8%.", "By Löwdin's projections in the DFT code, Au1's d orbitals hold 9.76 electrons, and dxy + dx²−y² − (dxz + dyz)/2 − dz² is −0.02, with z along the axis of Vzz; Au3's d orbitals hold 9.77 electrons, and dxy + dx²−y² − (dxz + dyz)/2 − dz² is −0.03, with z along the axis of Vzz; Au4's d orbitals hold 9.74 electrons, and dxy + dx²−y² − (dxz + dyz)/2 − dz² is −0.02, with z along the axis of Vzz. These counts move charge from anions to cations, so they compare only between sites with like neighbours, and to about 0.03 electron. A positive imbalance makes Vzz more positive, but uneven p orbitals, which aren't counted, often outweigh it.", "The gradient at Au1, Au2, Au3 and Au4 is less sure than the known error says. Those of linear gold(I) were 11 to 38% too small, and those of square-planar gold(III) up to 1.9 mm/s off, most of all where the measured one is near zero.", "At Zn and Sb, a coarser mesh of k-points may change the gradient by up to a quarter, or by 0.04 × 10²¹ V/m² where it is small.", "Where the asymmetry is near 1, Vzz's sign and axis say little."]}, "run_times": {"this_property": ["r²SCAN single point with electric field gradients (11 atoms, 1,024 k-points): 68 s on 16 vCPUs (Intel Xeon).", "r²SCAN single point with electric field gradients on a coarser k-mesh as a check (11 atoms, 450 k-points): 88 s on 4 vCPUs (Intel Xeon).", "r²SCAN single point (11 atoms, 540 k-points): 27 s on 16 vCPUs (AMD EPYC).", "Together these used 31 vCPU-minutes."]}}